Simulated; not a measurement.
{"formula": "Sc8GeAs3Te4", "space_group": "R-3m", "property": "electric field gradients and quadrupole couplings", "method": {"name": "r²SCAN", "program": "dft", "known_error": "In our tests on 74 crystals, 83 quadrupole couplings of various elements lay typically 10% from the measured ones, and within 25% four times in five, though small ones can be far off."}, "notes": ["The gradients are for atoms at rest. Vzz is the tensor's principal value of largest size. A coupling is the size of eQVzz/h, for the isotope's tabulated quadrupole moment Q (Stone, IAEA, INDC(NDS)-0833, 2021). A site's number counts its element's sites in the structure's order.", "Spin–orbit coupling is left out, which can move the gradients at and beside Te. In our tests it moved some heavy elements' by next to nothing, and Bi's in Bi₂Se₃ by over half."], "caution": "Some of these results are doubtful; see the notes after them.", "structure": {"cell": {"a": 7.983, "c": 20.022}, "sites": [["Sc", "6c", 0, 0, 0.2619], ["Sc", "18h", 0.1653, 0.8347, 0.0719], ["Ge", "3a", 0, 0, 0], ["As", "9e", 0.5, 0, 0], ["Te", "3b", 0, 0, 0.5], ["Te", "9d", 0.5, 0, 0.5]], "relaxed_in": "r²SCAN", "starting_structure": "a calculated one from the Alexandria database"}, "values": {"sites": {"Sc1": {"Vzz_1e21_V_per_m2": 0.23, "asymmetry": 0.0, "isotope": "45Sc", "quadrupole_coupling_size_MHz": 1.21, "highest_NQR_line_MHz": 0.259}, "Sc2": {"Vzz_1e21_V_per_m2": -0.68, "asymmetry": 0.15, "isotope": "45Sc", "quadrupole_coupling_size_MHz": 3.62, "highest_NQR_line_MHz": 0.775}, "Ge": {"Vzz_1e21_V_per_m2": 0.79, "asymmetry": 0.0, "isotope": "73Ge", "quadrupole_coupling_size_MHz": 3.76, "highest_NQR_line_MHz": 0.626}, "As": {"Vzz_1e21_V_per_m2": 0.29, "asymmetry": 0.36, "Vzz_axis": "at 68° to its shortest bond (to Sc)", "isotope": "75As", "quadrupole_coupling_size_MHz": 2.16, "highest_NQR_line_MHz": 1.1}, "Te1": {"Vzz_1e21_V_per_m2": 3.53, "asymmetry": 0.0}, "Te2": {"Vzz_1e21_V_per_m2": 3.54, "asymmetry": 0.22}}}, "ground_state": {"method": "r²SCAN", "program": "dft", "energy_above_hull_meV_per_atom": 24, "magnetic_order": "none"}, "notes_on_the_results": {"notes": ["At As, a coarser mesh of k-points changes the gradient by 14%.", "By Löwdin's projections, As's p orbital along the axis of Vzz holds 1.41 electrons, and the two across it 1.39 each on average. These counts move charge from anions to cations, so they compare only between sites with like neighbours, and to about 0.03 electron. In our tests an imbalance of under 0.2 electron followed the gradient poorly.", "At Sc1, Sc2, Ge, Te1 and Te2, a coarser mesh of k-points may change the gradient by up to a quarter, or by 0.04 × 10²¹ V/m² where it is small."]}, "run_times": {"this_property": ["r²SCAN single point with electric field gradients, 2 runs (16 atoms): 9 s (320 k-points) and 16 s (8×8×8 k-mesh) on 16 vCPUs (AMD EPYC).", "r²SCAN single point (16 atoms, 700 k-points): 19 s on 16 vCPUs (AMD EPYC).", "Together these used 12 vCPU-minutes."]}}